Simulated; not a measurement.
{"formula": "CsPO2F2", "space_group": "Pnma", "property": "lattice thermal conductivity", "of": {"temperature_K": 300}, "method": {"name": "the phonons' Boltzmann equation with three-phonon, four-phonon and isotope scattering, and wave-like tunnelling between branches, on forces from r²SCAN", "program": "The DFT code, phono3py 4.13 and FourPhonon 1.3, with our own scripts for the force constants", "known_error": "In our tests near 300 K, some in PBEsol, crystals that were too anharmonic for this method or had imaginary modes came out at 0.3 to 4 times the measured value."}, "notes": ["An element's sites are numbered in the order in which the structure lists them.", "Wavevectors q are in the reciprocal axes of the conventional cell.", "The remaining notes are on the crystal's structure and ground state.", "The gap in r²SCAN is typically 20 to 30% too narrow, by our tests."], "caution": "Some of these results are doubtful; see the notes after them.", "values": {"conductivity_W_per_m_K": null}, "structure": {"cell": {"a": 8.315, "b": 6.882, "c": 8.019}, "sites": [["Cs", "4c", 0.1328, 0.25, 0.1432], ["P", "4c", 0.1197, 0.25, 0.6814], ["O", "8d", 0.1188, 0.0619, 0.7699], ["F", "4c", 0.2643, 0.25, 0.5535], ["F", "4c", 0.4811, 0.25, 0.9528]], "relaxed_in": "r²SCAN", "starting_structure": "a measured one from the Crystallography Open Database"}, "ground_state": {"method": "r²SCAN", "program": "dft", "energy_above_hull_meV_per_atom": 0, "magnetic_order": "none"}, "notes_on_the_results": {"notes": ["The conductivity isn't settled, since the calculation gives its phonons a mean width of 66.6% of their frequencies, counting none as over 100%, which is too wide for the method, whose limit is 8%. That width may be the method's error, since the crystal has stiff bonds, with phonons up to 1359 cm⁻¹, and where such bonds swing, as in a molecular ion, this method can overstate four-phonon scattering. Without four-phonon scattering, whose calculated rates are unsure once they are so high, the mean width would be 6.5%. The fitted force constants give no imaginary phonon.", "The solution itself came to 1.31 W/(m K), as a mean over directions. That and the figures below may be far off, and count as no values. In our tests, crystals that were too anharmonic mostly came out at 0.4 to 0.9 times their measured conductivities, but CuI at 4 times. The force constants were fitted to the forces in 58 randomly displaced supercells, with Born charges found by perturbation theory with r²SCAN.", "By direction, the solution came to 1.08 W/(m K) along a, 1.61 along b and 1.25 along c.", "The heat capacity is 1.60 MJ/(m³ K). In displacements as large as classical thermal motion's, the cubic forces are 16% of the harmonic ones. The strongest bonds set that figure, which says little of a loosely held atom. Over all the modes, most of which carry little heat, the phonons' widths are on average 66.6% of their frequencies, and would be 6.5% without four-phonon scattering. Four-phonon collisions make 80% of the scattering of those that carry the heat.", "Half of the heat is carried by phonons below 21 cm⁻¹, and nine tenths below 486, in a spectrum that reaches 1359 and whose widest gap runs from 853 to 1135. Half is carried by free paths of over 0.99 nm, in modes that hold 0.56% of the heat capacity. Half is carried by phonons that are faster than 1.3 km/s, and half by those that live longer than 0.82 ps. These medians follow whichever modes still carry the heat, so more scattering can raise them.", "By frequency, in steps of 100 cm⁻¹ from zero, the shares of the heat are 79, 3, 0, 3, 9 and 4%, with 2% above 600. By branch, counted from the lowest at each wavevector, the first 6 carry 30, 28, 13, 2, 0 and 0%, and the other 66 together 26%.", "These are the 8 modes with the largest shares of the heat on this mesh of 245 wavevectors, each with its number of equivalent wavevectors, its frequency, speed and lifetime, and their joint share: branch 1 at q = (0, 1/7, 0), ×2, 10 cm⁻¹, 1.4 km/s, 6.2 ps, 5.8%; branch 2 at q = (0, 0, 1/7), ×2, 8 cm⁻¹, 1.4 km/s, 7.8 ps, 5.3%; branch 3 at q = (0, 1/7, 0), ×2, 22 cm⁻¹, 3.0 km/s, 0.94 ps, 3.8%; branch 3 at q = (1/5, 0, 0), ×2, 19 cm⁻¹, 2.1 km/s, 1.4 ps, 3.6%; branch 2 at q = (1/5, 1/7, 1/7), ×8, 18 cm⁻¹, 1.5 km/s, 1.0 ps, 3.3%; branch 1 at q = (1/5, 0, 1/7), ×4, 14 cm⁻¹, 1.4 km/s, 2.0 ps, 3.2%; branch 1 at q = (1/5, 0, 0), ×2, 10 cm⁻¹, 1.2 km/s, 4.2 ps, 3.2%; branch 1 at q = (1/5, 1/7, 1/7), ×8, 15 cm⁻¹, 1.2 km/s, 1.4 ps, 3.1%. The modes nearest Γ also stand for the longer waves that the mesh misses, so their shares, and those of the lowest frequencies, depend on the mesh. The four-phonon rates are sampled at random, so the lifetime and share of a mode that is scattered mostly that way can be far off.", "It would be 54% higher without four-phonon scattering, the same with one isotope of each element, and the same by relaxation times. Tunnelling between modes gives 98% of it, or 1.3 W/(m K), which is left out of the shares of the heat above. In grains of 100 nm, whose walls scatter every phonon, it is 1.31 W/(m K), or 100% as much. That includes 1.3 W/(m K) of tunnelling, which was calculated again with the walls' scattering added to the modes' widths. Of the heat in those grains, tunnelling aside, half is carried below 22 cm⁻¹ and nine tenths below 487, and the lowest three branches carry 71%. With tunnelling, the conductivity within such a grain is 1.08 W/(m K) along a, 1.61 along b and 1.25 along c. Tunnelling isn't calculated again for the mean values without four-phonon scattering and with one isotope of each element, but is held at 1.3 W/(m K).", "By the fitted force constants, the lowest optical mode at Γ is 36 cm⁻¹, with 88% of its kinetic energy on F (47% on F2 and 41% on F1); and the lowest mode of the waves that double the cell, at q = (0, 0, 1/2), is 22 cm⁻¹, moving the atoms mostly along a, with 52% of its kinetic energy on Cs, 28% on F (14% on F2 and 14% on F1) and 11% on P. Under 40 cm⁻¹ the fit can be off by tens of cm⁻¹, and can hide a weak instability. A mode can be low because its atoms are heavy, so these shares needn't show which atom is held most loosely.", "At 300 K its phonons are strongly damped. Heat then also shifts their frequencies, which is left out, and can change the value by a third or more. The widths and the four-phonon share may be too high, and the conductivity too low, since the crystal has stiff bonds, with phonons up to 1359 cm⁻¹, and where such bonds swing, as in a molecular ion, this method can overstate four-phonon scattering.", "A separate calculation of its harmonic spectrum, by frozen waves, found no imaginary mode at its own wavevectors."]}, "run_times": {"this_property": ["Drawing of randomly displaced supercells: 3 s on 4 vCPUs (AMD EPYC).", "r²SCAN single point, 62 runs: from 8 s (72 atoms, 4 k-points) to 37 s (120 atoms, 2×2×2 k-mesh) on 16 vCPUs (AMD EPYC), summing to 18 min.", "r²SCAN DFPT permittivity and Born charges with their ground state (24 atoms, 24 k-points, further k-points of its own for the field's response): 17 s on 16 vCPUs (AMD EPYC).", "phono3py and FourPhonon, phonon Boltzmann transport with three-phonon scattering and randomly sampled four-phonon processes, after a fit of force constants to given forces (24 atoms, 245 three-phonon q-points): 5.8 min on 16 vCPUs (AMD EPYC).", "Together these used 6.3 vCPU-hours."]}}